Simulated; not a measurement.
{"material": "amorphous SiO₂/largely crystalline HfO₂ with an oxide layer of 50% Nb and 50% W", "family": "dipole layers between amorphous silica and largely crystalline hafnia", "design": {"dopant": "W", "codopant": "Nb", "share": 50}, "added_cations_1e14_per_cm2": {"Nb": 3.63, "W": 3.63}, "method": "Learned potentials made this structure. NEP89 quenched the two films, and PET-MAD relaxed them, and then, with every mass set to 25 u, melted the middle of the stack at 5000 K, held it at 3200 K for 4.5 ps, cooled it to 1400 K in 9 ps and then to 100 K, and relaxed it. r²SCAN at 500 eV (PAW, Γ point, dipole correction) then relaxed it for up to 12 steps, towards 0.12 eV/Å. Atoms tagged 0 stayed where the potentials put them, and those tagged 2 moved as one body. The undoped stacks' and crystalline oxides' values were calculated beforehand in the DFT code, with the same PAW files. A threshold shift is the vacuum step of a blank, which is the same stack with a layer of HfO₂, less this stack's.", "check_against_measurements": "This method missed its check: for six elements, differences between mean shifts were 0.32 V off, where 0.25 was allowed and predicting no change gives 0.44. That supports a large change's direction, and not its size. The other quantities are unchecked. No measured shift was compared for Nb. No measured shift was compared for W.", "limits": "There is no silicon channel, gate metal or fixed charge, and the layer was put at the interface by hand. The potentials have no explicit long-range electrostatics. PET-MAD's energies favour large dipoles more than r²SCAN's do, so it probably exaggerates differences between layers. The slab's free faces can set its gap. The melt's height is fixed by an assumed volume for each oxide, which the added thickness mostly repeats.", "note": "This is one small glass. Its step scatters from glass to glass by 0.6 to 1.2 V, depending on the layer, so only the mean of many is a prediction. A state's shares are as the DFT code divides it among the atoms, and another division would give other shares.", "zero_of_the_shifts": "The blank only adds HfO₂ to HfO₂, which should shift nothing, yet its vacuum step lies 0.26 ± 0.05 V from that of the stack with no layer, for an unknown cause. So the zero of these shifts is unsure by about that much, and those from the blank were mostly more negative than the measured ones. This layer's mean shift is negative from the blank and positive from the stack with no layer, so the calculation doesn't show which way it moves a threshold.", "threshold_shift_of_all_cells_V": {"mean": -0.251, "standard_error": 0.067, "cells": 125, "mean_from_the_stack_with_no_layer": 0.015}, "r2SCAN": {"vacuum_step_hafnia_less_silica_eV": -1.45, "slab_gap_eV": 3.295, "highest_filled_state_shares": {"O": 0.94, "Si": 0.0, "Hf": 0.03, "W": 0.0, "Nb": 0.03}, "lowest_empty_state_shares": {"O": 0.39, "Si": 0.01, "Hf": 0.02, "W": 0.49, "Nb": 0.09}, "threshold_shift_V": 0.022, "largest_force_left_eV_per_angstrom": 0.114, "dopants": {"Nb": {"effective_coordination_number": 4.6, "oxygen_bond_angstrom": 1.92, "share_of_its_oxygens_on_Si": 0.0, "share_of_its_oxygens_on_Hf": 0.5}, "W": {"effective_coordination_number": 4.02, "oxygen_bond_angstrom": 1.793, "share_of_its_oxygens_on_Si": 0.12, "share_of_its_oxygens_on_Hf": 0.25}}, "Si_O_Si_bridges": 47, "oxygens_on_one_Si": 2, "O_O_bonds": 0}, "structure_from_the_learned_potentials": {"cell_angstrom": [10.5, 10.5, 30.0], "elements": "O Si Si Si O O O Si O O O Si Si O Si O Si Si Si O Si O O Si O O O Si Si O O O O O Si O O Si O O Si O O O O Si O O Si O O O O Si O Si O O O Si Si O O Si O O O O O O O O O O O O O O O Hf O O O Hf O O O Hf O O Hf O Hf O O O O Hf O O O Hf O O Hf O O Hf Hf Hf O O O Hf O Hf O O O O O Hf Hf Hf Hf O O O Hf Hf O O Hf O O O Hf Hf Hf O Hf O O O O O O O O O O W O O O O O O Nb O W O W Nb O W O O O O Nb Nb O O", "tags": "001111000001101110010001101001100011101001111100110101001111100011011110122121111112121212212111211222211221211221212212121221111222122211212221111111111111111111111111111111", "positions_angstrom": [[3.377, 3.662, 5.754], [4.443, 4.417, 6.738], [7.162, 6.594, 8.895], [3.3, 1.348, 13.192], [6.182, 7.033, 15.657], [1.439, 6.628, 11.82], [4.053, 10.207, 8.202], [3.452, 9.07, 7.199], [10.32, 10.194, 5.567], [0.429, 7.787, 6.85], [9.6, 4.135, 7.065], [3.517, 9.121, 11.882], [4.666, 0.126, 9.62], [0.727, 4.237, 5.11], [4.719, 4.008, 12.588], [3.615, 1.258, 10.094], [0.834, 7.99, 11.161], [1.226, 7.245, 8.199], [0.24, 4.218, 8.184], [3.393, 4.987, 12.739], [5.361, 7.169, 6.682], [0.87, 9.965, 8.022], [9.397, 2.346, 5.076], [8.316, 8.216, 11.142], [0.842, 1.243, 9.855], [4.699, 8.564, 6.295], [8.152, 2.006, 10.639], [9.644, 3.925, 5.478], [10.428, 0.563, 8.697], [1.922, 9.174, 11.479], [9.006, 0.028, 9.256], [4.219, 6.012, 6.615], [7.773, 5.666, 7.709], [6.551, 6.678, 5.69], [2.181, 1.891, 10.517], [4.722, 3.663, 10.935], [10.017, 3.694, 9.535], [0.819, 9.331, 6.522], [5.617, 10.386, 17.512], [2.749, 7.837, 8.037], [1.814, 3.294, 5.956], [8.203, 7.635, 9.598], [2.121, 1.704, 12.134], [3.791, 10.311, 12.963], [6.098, 4.902, 12.591], [3.022, 6.236, 11.788], [6.019, 4.172, 6.345], [0.948, 5.666, 8.295], [7.74, 0.479, 10.188], [6.237, 0.577, 9.542], [9.992, 1.498, 7.444], [9.846, 8.323, 11.685], [1.41, 1.772, 5.546], [3.695, 4.239, 9.826], [2.364, 9.515, 6.071], [7.235, 5.285, 6.2], [3.808, 7.58, 12.314], [2.274, 3.452, 10.102], [0.656, 7.825, 9.58], [9.134, 3.296, 10.824], [7.111, 5.571, 11.561], [4.112, 3.984, 8.262], [5.928, 7.349, 8.21], [10.37, 1.303, 5.862], [6.507, 5.688, 10.059], [10.1, 2.946, 12.111], [1.483, 3.366, 7.554], [7.68, 9.725, 11.248], [4.527, 9.386, 10.648], [8.414, 4.629, 11.365], [3.406, 5.807, 10.245], [8.346, 4.826, 5.083], [1.174, 5.332, 17.413], [3.397, 5.311, 23.106], [10.396, 0.06, 23.103], [6.865, 1.249, 19.381], [6.895, 7.838, 22.916], [5.336, 3.97, 20.666], [10.241, 1.571, 14.496], [3.333, 8.057, 20.794], [4.974, 6.697, 21.171], [1.728, 1.427, 21.214], [6.329, 2.269, 16.477], [10.397, 3.837, 24.492], [10.039, 9.194, 18.729], [8.645, 2.543, 24.863], [8.646, 1.384, 21.224], [1.646, 1.173, 23.386], [0.888, 2.848, 16.412], [5.145, 7.795, 24.871], [3.397, 3.835, 24.488], [3.477, 1.392, 19.356], [5.148, 1.172, 23.386], [4.274, 8.852, 16.226], [1.674, 6.685, 21.263], [10.394, 4.027, 19.269], [3.395, 2.584, 22.902], [8.629, 0.108, 19.518], [5.163, 1.47, 21.259], [1.65, 4.983, 24.922], [3.396, 0.057, 23.1], [8.646, 6.429, 23.403], [1.645, 2.543, 24.856], [7.596, 3.574, 18.832], [1.539, 5.286, 19.545], [8.646, 10.24, 24.92], [10.397, 5.313, 23.11], [6.89, 7.897, 20.762], [10.395, 9.092, 24.498], [1.745, 0.276, 19.465], [3.311, 4.247, 19.249], [5.146, 2.542, 24.858], [10.389, 2.588, 22.905], [8.751, 5.324, 19.603], [5.147, 4.982, 24.921], [10.343, 8.026, 20.801], [10.387, 7.839, 22.917], [8.644, 7.796, 24.878], [5.225, 7.442, 18.141], [6.895, 2.586, 22.903], [6.919, 6.216, 19.59], [8.646, 1.176, 23.388], [6.957, 2.744, 20.802], [5.148, 6.424, 23.399], [6.898, 3.835, 24.491], [5.142, 9.188, 20.901], [1.541, 9.22, 20.772], [8.623, 3.931, 21.121], [5.13, 0.157, 19.51], [3.396, 9.091, 24.495], [6.898, 5.311, 23.108], [1.647, 10.238, 24.917], [10.407, 2.738, 20.82], [5.145, 10.238, 24.918], [1.644, 7.796, 24.87], [8.648, 4.984, 24.924], [4.954, 5.532, 19.365], [3.452, 2.865, 20.78], [6.896, 9.09, 24.497], [1.638, 3.917, 21.083], [1.646, 6.425, 23.4], [6.897, 0.058, 23.103], [3.394, 7.836, 22.914], [8.673, 6.69, 21.29], [8.091, 8.766, 16.623], [10.432, 1.198, 19.44], [4.99, 4.481, 14.678], [3.382, 9.336, 19.008], [8.86, 3.408, 16.138], [7.548, 7.079, 12.031], [0.073, 10.098, 15.813], [7.789, 2.518, 17.304], [1.466, 8.289, 17.202], [4.444, 2.481, 13.17], [5.518, 4.802, 17.489], [3.127, 6.748, 19.174], [10.383, 6.611, 19.425], [8.62, 0.938, 17.509], [6.231, 8.712, 17.132], [7.049, 9.081, 19.057], [5.088, 5.644, 15.962], [1.835, 0.567, 17.379], [9.5, 3.088, 13.86], [3.235, 7.983, 17.418], [10.167, 7.08, 15.819], [1.175, 1.237, 15.863], [8.802, 5.609, 17.533], [2.567, 1.306, 14.684], [3.442, 6.314, 16.262], [7.815, 2.927, 13.7], [9.995, 8.679, 16.821], [10.18, 5.244, 16.407], [8.648, 9.178, 20.981], [10.152, 4.694, 14.425]]}, "structure_after_r2SCAN": {"cell_angstrom": [10.5, 10.5, 30.0], "elements": "O Si Si Si O O O Si O O O Si Si O Si O Si Si Si O Si O O Si O O O Si Si O O O O O Si O O Si O O Si O O O O Si O O Si O O O O Si O Si O O O Si Si O O Si O O O O O O O O O O O O O O O Hf O O O Hf O O O Hf O O Hf O Hf O O O O Hf O O O Hf O O Hf O O Hf Hf Hf O O O Hf O Hf O O O O O Hf Hf Hf Hf O O O Hf Hf O O Hf O O O Hf Hf Hf O Hf O O O O O O O O O O W O O O O O O Nb O W O W Nb O W O O O O Nb Nb O O", "tags": "001111000001101110010001101001100011101001111100110101001111100011011110122121111112121212212111211222211221211221212212121221111222122211212221111111111111111111111111111111", "positions_angstrom": [[3.377, 3.662, 5.754], [4.443, 4.417, 6.738], [7.148, 6.572, 8.904], [3.343, 1.219, 13.2], [6.327, 6.741, 15.725], [1.449, 6.521, 11.828], [4.053, 10.207, 8.202], [3.452, 9.07, 7.199], [10.32, 10.194, 5.567], [0.429, 7.787, 6.85], [9.6, 4.135, 7.065], [3.54, 8.997, 11.873], [4.668, 0.037, 9.644], [0.727, 4.237, 5.11], [4.746, 3.875, 12.52], [3.616, 1.141, 10.174], [0.845, 7.894, 11.183], [1.226, 7.245, 8.199], [0.24, 4.218, 8.184], [3.433, 4.86, 12.741], [5.361, 7.169, 6.682], [0.87, 9.965, 8.022], [9.397, 2.346, 5.076], [8.328, 8.146, 11.171], [0.836, 1.2, 9.884], [4.699, 8.564, 6.295], [8.169, 1.952, 10.655], [9.644, 3.925, 5.478], [10.428, 0.563, 8.697], [1.941, 9.066, 11.511], [9.006, 0.003, 9.242], [4.219, 6.012, 6.615], [7.773, 5.666, 7.709], [6.551, 6.678, 5.69], [2.187, 1.803, 10.565], [4.755, 3.563, 10.882], [10.024, 3.669, 9.534], [0.819, 9.331, 6.522], [5.778, 10.038, 17.593], [2.749, 7.837, 8.037], [1.814, 3.294, 5.956], [8.196, 7.597, 9.619], [2.131, 1.6, 12.185], [3.849, 10.196, 12.933], [6.106, 4.79, 12.578], [3.033, 6.126, 11.812], [6.019, 4.172, 6.345], [0.948, 5.666, 8.295], [7.758, 0.422, 10.208], [6.237, 0.499, 9.596], [9.992, 1.498, 7.444], [9.858, 8.219, 11.716], [1.41, 1.772, 5.546], [3.695, 4.169, 9.822], [2.364, 9.515, 6.071], [7.235, 5.285, 6.2], [3.828, 7.464, 12.331], [2.299, 3.356, 10.123], [0.664, 7.798, 9.594], [9.157, 3.242, 10.832], [7.118, 5.5, 11.565], [4.112, 3.984, 8.262], [5.928, 7.349, 8.21], [10.37, 1.303, 5.862], [6.511, 5.647, 10.065], [10.164, 2.865, 12.083], [1.483, 3.366, 7.554], [7.728, 9.671, 11.276], [4.519, 9.248, 10.609], [8.427, 4.564, 11.382], [3.413, 5.722, 10.266], [8.346, 4.826, 5.083], [1.332, 5.004, 17.513], [3.559, 4.903, 23.19], [10.558, -0.348, 23.187], [7.024, 0.842, 19.496], [7.057, 7.431, 23.0], [5.509, 3.57, 20.727], [10.394, 1.333, 14.465], [3.488, 7.662, 20.886], [5.129, 6.292, 21.244], [1.904, 1.016, 21.286], [6.499, 1.93, 16.523], [10.559, 3.429, 24.576], [10.143, 8.805, 18.765], [8.807, 2.136, 24.947], [8.813, 0.981, 21.306], [1.808, 0.766, 23.469], [0.962, 2.556, 16.48], [5.307, 7.388, 24.955], [3.559, 3.428, 24.572], [3.648, 1.012, 19.43], [5.31, 0.765, 23.47], [4.411, 8.512, 16.333], [1.85, 6.284, 21.354], [10.558, 3.63, 19.363], [3.557, 2.177, 22.986], [8.775, -0.275, 19.58], [5.316, 1.071, 21.35], [1.812, 4.576, 25.006], [3.558, -0.35, 23.184], [8.808, 6.021, 23.487], [1.807, 2.135, 24.94], [7.75, 3.188, 18.906], [1.702, 4.896, 19.644], [8.808, 9.832, 25.003], [10.559, 4.905, 23.194], [7.045, 7.507, 20.846], [10.557, 8.685, 24.582], [1.922, -0.103, 19.514], [3.476, 3.869, 19.347], [5.308, 2.134, 24.942], [10.551, 2.181, 22.988], [8.909, 4.932, 19.697], [5.309, 4.575, 25.005], [10.492, 7.639, 20.892], [10.549, 7.432, 23.001], [8.806, 7.389, 24.962], [5.369, 7.078, 18.208], [7.057, 2.179, 22.987], [7.081, 5.841, 19.665], [8.808, 0.768, 23.472], [7.12, 2.343, 20.89], [5.31, 6.017, 23.483], [7.06, 3.428, 24.575], [5.293, 8.788, 21.005], [1.687, 8.819, 20.805], [8.784, 3.53, 21.206], [5.299, -0.242, 19.605], [3.558, 8.684, 24.579], [7.06, 4.904, 23.192], [1.809, 9.831, 25.0], [10.572, 2.329, 20.9], [5.307, 9.83, 25.001], [1.806, 7.389, 24.954], [8.81, 4.577, 25.007], [5.118, 5.147, 19.431], [3.622, 2.468, 20.861], [7.058, 8.683, 24.581], [1.8, 3.509, 21.168], [1.808, 6.018, 23.484], [7.059, -0.35, 23.187], [3.556, 7.428, 22.998], [8.825, 6.293, 21.377], [8.243, 8.45, 16.741], [10.598, 0.784, 19.53], [5.105, 4.252, 14.742], [3.554, 8.965, 19.099], [9.004, 3.115, 16.129], [7.548, 7.007, 12.051], [0.211, 9.816, 15.824], [7.964, 2.224, 17.324], [1.599, 7.98, 17.312], [4.484, 2.362, 13.127], [5.684, 4.454, 17.556], [3.281, 6.377, 19.248], [10.541, 6.214, 19.54], [8.794, 0.655, 17.588], [6.375, 8.363, 17.204], [7.162, 8.711, 19.154], [5.232, 5.353, 16.058], [1.977, 0.288, 17.412], [9.641, 2.867, 13.865], [3.368, 7.638, 17.512], [10.313, 6.753, 15.905], [1.285, 0.96, 15.904], [8.989, 5.226, 17.627], [2.681, 1.134, 14.722], [3.566, 5.983, 16.348], [7.949, 2.746, 13.726], [10.155, 8.374, 16.851], [10.36, 4.901, 16.486], [8.803, 8.788, 21.05], [10.348, 4.426, 14.479]]}, "run_times": ["melt and quench of 2 cells with the learned potential PET-MAD, 64 runs (174 atoms): 2,181 to 5,642 s each on 4 vCPUs (AMD EPYC, Intel Xeon).", "r²SCAN relaxation, 128 runs (174 atoms): 111 to 949 s each on 16 vCPUs (AMD EPYC, Intel Xeon).", "HSE06 single point, 4 runs (174 atoms): 442 to 530 s each on 16 vCPUs (AMD EPYC)."]}